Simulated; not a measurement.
{"fragment": "Ir(Me-amd)", "formula": "IrC4H9N2", "abbreviations": {"Me-amd": "N,N'-dimethylacetamidinate, C4H9N2"}, "face": "IrSi(011)", "about": "Part of a network of reactions for the thermal atomic layer deposition of IrSi on itself. The slab was cut from the crystal at rev-vdW-DF2's lattice (a = 5.556, b = 3.295, c = 6.265 Å), and is 7.4 Å thick, with its lowest 50% of atoms held and Si outermost. In rev-vdW-DF2 it had the lowest surface energy, by only 1 to 3%, of 38 endings of 9 low-index faces that aren't polar, each in its smallest cell, at chemical potentials midway between those of the film's equilibria with its two neighbouring solids. In rev-vdW-DF2's tests of this slab with Cl, CO and an adatom, a finer k-mesh than the energies' moved an energy of adsorption by up to 0.03 eV (1.6%), and more held layers by 0.07 eV (4.1%), where the percentages are of those energies' mean size.", "method": "Plane-wave PAW DFT. rev-vdW-DF2 made the structures and vibrations, from starts that learned potentials proposed, and r²SCAN+rVV10, optB88-vdW and RPBE are single points on those structures. optB88-vdW is close kin to rev-vdW-DF2, so their agreement shows little, and RPBE has no dispersion, so it binds large fragments too weakly. A star marks what is adsorbed. Each fragment is alone in its cell on a clean face, where a film that grows is crowded and rough. Energies are electronic, with no zero-point energy unless they say so. The slab is Ir48Si48, with its lowest 48 atoms held, in a cell of 1.57 nm² by 27.5 Å, with a dipole correction. Its k-mesh is 2×2 shifted for structures and 2×2 shifted for energies, which are extrapolated from a Gaussian smearing of 0.2 eV. Each energy had a search for lower electronic states. rev-vdW-DF2's also tested for a magnet, and the other methods have spin only where it found one. Free molecules and solids were relaxed in rev-vdW-DF2 too, in cells and meshes of their own, and each method has one cutoff for them and the slab. Atoms count as bonded within 1.22 times the sum of their covalent radii plus 0.1 Å, and hollows of different stacking aren't told apart. Wavenumbers are with the slab held still, so by the reduced mass the stretch of a bond to one of its atoms is too low, by up to about half where that atom is much the lighter.", "search": "The learned potential PET-MAD relaxed 112 starts, which were made by docking it at random sites. It then tried 96 changes to the lowest. Another learned potential relaxed 144 more starts. DFT relaxed 5 of the proposed structures.", "known_errors": ["Against 9 binding energies of H, O and small molecules on Ru, Rh and Ir, derived from measurements, the mean absolute error was 0.33 eV (29% of the mean size) in rev-vdW-DF2, 0.49 (43%) in r²SCAN+rVV10, 0.33 (29%) in optB88-vdW and 0.29 (25%) in RPBE. In rev-vdW-DF2, all of them were too strong. RPBE's error is mostly that of NH₃ and two alkanes, which it binds too weakly or not at all. In rev-vdW-DF2, 7 differences between them of over 0.2 eV (0.61 on average) were 25% off, and 100% had the right sign. So rev-vdW-DF2 missed our pass mark (0.2 eV and 25%, with differences under 50% off and 85% right in sign). Trends between faces are barely tested. No measured case had a halogen, a precursor or a large ligand, or was on Mo or a compound.", "In all 26 whole reactions that were checked against tabulated enthalpies (of metal halides, carbonyls and RuO₄), all four methods put the way from the gaseous precursor to the film too far uphill, by a mean 1.6 to 1.9 eV a molecule (47% to 57% of the mean size). Their spread doesn't show this error, and how it's shared among the steps is unknown.", "A random 75 early fragments were searched again, about three times as hard and from another seed. In rev-vdW-DF2 that found a state over 0.1 eV lower (3% of a mean formation energy) in 6 of them, by at most 0.8 eV. The larger ones among them had had about 50 to 65 starts on PET-MAD, where later ones have 112."], "first_starts_that_became_something_else_on_PET-MAD": {"Ir* + Me-amd*": 1}, "formation_energy_eV": {"reaction": "Ir(solid) + 4 CH4(g) + 2 NH3(g) → Ir(Me-amd)* + 6.5 H2(g)", "rev-vdW-DF2": 3.29, "r²SCAN+rVV10": 3.67, "optB88-vdW": 3.16, "RPBE": 5.12, "range": "1.96 eV, 51% of their mean size (0.51 eV without RPBE)", "signs": "agree"}, "in_rev-vdW-DF2": {"bonded": "Ir to 4 Ir and 2 Si; N to 1 Si", "bonds_to_the_slab_Å": {"Ir1–Si(s)": [2.3, 2.41], "Ir1–Ir(s)": [2.63, 2.7, 2.76, 2.93], "N6–Si(s)": [1.82]}, "own_bonds_Å": {"C2–N6": 1.47, "N6–C7": 1.36, "C7–C8": 1.51, "Ir1–N12": 2.08, "C7–N12": 1.34, "N12–C13": 1.48}, "bader_charge_e": -1.08, "bader_charges_e": {"Ir1": -0.5, "C2": 0.31, "N6": -1.39, "C7": 1.0, "C8": 0.02, "N12": -1.06, "C13": 0.31}, "work_function_eV": {"clean": 4.95, "with_it": 4.0}, "d_band_centre_of_the_bonded_atoms_when_clean_eV": -2.11, "largest_move_of_a_slab_atom_Å": 0.34, "poses_and_their_eV_above_it_on_the_structures_mesh": [["Ir to 4 Ir and 2 Si; N to 1 Si", 0.0], ["Ir to 4 Ir and 2 Si; N to 1 Si", 0.2], ["Ir to 2 Ir and 2 Si", 0.96]], "structure_Å": "Ir1 0.00 0.00 0.74; C2 3.67 -2.60 2.69; H3 3.12 -3.13 3.48; H4 4.59 -2.15 3.11; H5 3.98 -3.35 1.94; N6 2.82 -1.60 2.02; C7 2.31 -0.57 2.74; C8 2.83 -0.39 4.15; H9 2.92 -1.35 4.65; H10 3.83 0.07 4.13; H11 2.17 0.25 4.74; N12 1.39 0.28 2.26; C13 1.23 1.57 2.96; H14 0.49 1.49 3.78; H15 2.18 1.95 3.36; H16 0.85 2.30 2.23; Si(s) -0.01 0.08 -1.66; Ir(s) 0.67 -2.16 -0.84; Ir(s) 0.19 2.43 -0.88; Ir(s) 2.27 0.51 -0.63; Ir(s) -1.91 -1.14 -0.66; Si(s) -1.84 1.31 0.31; Si(s) 2.87 -1.70 0.20"}, "run_times": ["a search for a fragment's poses with the learned potential PET-MAD (112 atoms): 1,417 s on 16 vCPUs (Intel Xeon).", "relaxations with a learned potential, and not DFT (112 atoms): 26 s on one shared H100.", "rev-vdW-DF2 relaxation of a slab, 6 runs (96 to 112 atoms): 55 to 752 s each on 16 vCPUs (AMD EPYC).", "rev-vdW-DF2 single point on a slab, with a search for lower electronic states, 3 runs (96 to 112 atoms): 26 to 278 s each on 16 vCPUs (AMD EPYC).", "r²SCAN+rVV10 single point on a slab, with a search for lower electronic states, 2 runs (96 to 112 atoms): 161 to 213 s each on 16 vCPUs (AMD EPYC).", "optB88-vdW single point on a slab, with a search for lower electronic states, 2 runs (96 to 112 atoms): 31 to 44 s each on 16 vCPUs (AMD EPYC).", "RPBE single point on a slab, with a search for lower electronic states, 2 runs (96 to 112 atoms): 26 to 73 s each on 16 vCPUs (AMD EPYC, Intel Xeon).", "rev-vdW-DF2 force constants of an adsorbate by finite differences in the DFT code, 3 runs (112 atoms): 1,822 to 5,727 s each on 16 vCPUs (Intel Xeon)."]}